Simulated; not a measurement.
{"material": "amorphous SiO₂/largely crystalline HfO₂ with an oxide layer of Be, at 10.9×10¹⁴ cations/cm²", "family": "thinner and thicker dipole layers between amorphous silica and largely crystalline hafnia", "design": {"dopant": "Be", "codopant": null, "share": 50, "cations": 12}, "added_cations_1e14_per_cm2": {"Be": 10.88}, "method": "Learned potentials made this structure. NEP89 quenched the two films, and PET-MAD relaxed them, and then, with every mass set to 25 u, melted the middle of the stack at 5000 K, held it at 3200 K for 4.5 ps, cooled it to 1400 K in 9 ps and then to 100 K, and relaxed it. r²SCAN at 500 eV (PAW, Γ point, dipole correction) then relaxed it for up to 12 steps, towards 0.12 eV/Å. Atoms tagged 0 stayed where the potentials put them, and those tagged 2 moved as one body. The undoped stacks' and crystalline oxides' values were calculated beforehand in the DFT code, with the same PAW files. A threshold shift is the vacuum step of a blank, which is the same stack with a layer of HfO₂, less this stack's. The blank's layer has as many cations as this one. What HSE06 adds to the blank is taken from a blank with eight. No cell was tested for whether bonds still join the silica to the hafnia.", "check_against_measurements": "At this dose the method failed its check. With La, Al and Y, mean shifts from the blank were 0.37 V off, where predicting no shift gives 0.29, though the three came out in the measured order. From the stack with no layer, which wasn't the check's zero, they were 0.20 V off. The measured values were interpolated or scaled from other doses, and the other elements and quantities are unchecked at this one. No measured shift was compared for Be.", "limits": "There is no silicon channel, gate metal or fixed charge, and the layer was put at the interface by hand. The potentials have no explicit long-range electrostatics. PET-MAD's energies favour large dipoles more than r²SCAN's do, so it probably exaggerates differences between layers. The slab's free faces can set its gap. The melt's height is fixed by an assumed volume for each oxide, which the added thickness mostly repeats.", "note": "This is one small glass. Its step scatters from glass to glass by 0.6 to 1.2 V, depending on the layer, so only the mean of many is a prediction. A state's shares are as the DFT code divides it among the atoms, and another division would give other shares.", "zero_of_the_shifts": "The blank only adds HfO₂ to HfO₂, which should shift nothing, yet its vacuum step lies 0.41 ± 0.05 V from that of the stack with no layer, for an unknown cause. So the zero of these shifts is unsure by about that much, and those from the blank were mostly more negative than the measured ones. This layer's mean shift is negative from the blank and positive from the stack with no layer, so the calculation doesn't show which way it moves a threshold.", "threshold_shift_of_all_cells_V": {"mean": -0.054, "standard_error": 0.084, "cells": 128, "mean_from_the_stack_with_no_layer": 0.356}, "r2SCAN": {"vacuum_step_hafnia_less_silica_eV": -1.008, "slab_gap_eV": 4.024, "highest_filled_state_shares": {"O": 0.94, "Si": 0.01, "Hf": 0.01, "Be": 0.03}, "lowest_empty_state_shares": {"O": 0.4, "Si": 0.0, "Hf": 0.6, "Be": 0.0}, "threshold_shift_V": -0.678, "largest_force_left_eV_per_angstrom": 0.088, "dopants": {"Be": {"effective_coordination_number": 3.11, "oxygen_bond_angstrom": 1.562, "share_of_its_oxygens_on_Si": 0.6, "share_of_its_oxygens_on_Hf": 0.5}}, "Si_O_Si_bridges": 37, "oxygens_on_one_Si": 21, "O_O_bonds": 0}, "structure_from_the_learned_potentials": {"cell_angstrom": [10.5, 10.5, 28.0], "elements": "O O O O O Si O Si O O O O Si O Si O Si O Si O O O O Si O Si Si Si O Si O O O Si O Si Si O Si Si O O Si O O Si O Si O O O O O O O Si Si O O O O Si O O O O O O Si O O Si O Hf O O O O Hf Hf O O Hf O O Hf O O Hf O Hf O O O O O Hf O Hf O O O O O O O Hf O O O Hf Hf Hf O O Hf O Hf Hf O O O Hf Hf Hf O O O O O O Hf Hf Hf O O Hf O O O O O O Hf O O Be O O Be O O Be O O Be O Be O Be O O Be Be Be Be Be Be", "tags": "000101110101011001100000000101101110000000101101110011000101111110111101122221211211221121212222121122221221211221121212221111222112111211111212111111111111111111111111", "positions_angstrom": [[1.98, 3.914, 7.952], [7.871, 2.614, 8.07], [5.545, 5.747, 6.574], [5.165, 7.909, 10.324], [4.013, 0.08, 5.994], [2.577, 2.129, 11.55], [3.242, 3.329, 10.53], [1.483, 6.169, 11.233], [9.98, 6.447, 5.192], [9.105, 5.777, 15.32], [4.756, 4.007, 8.341], [7.544, 0.138, 12.236], [0.583, 4.335, 8.681], [6.982, 9.788, 9.796], [3.829, 8.317, 11.134], [0.914, 9.46, 8.931], [7.845, 2.907, 6.455], [1.437, 2.731, 12.531], [1.674, 10.118, 10.226], [8.814, 4.104, 5.934], [8.344, 1.584, 5.619], [6.611, 7.559, 8.251], [1.002, 4.284, 5.538], [5.262, 9.753, 6.61], [1.362, 9.98, 6.418], [8.335, 0.04, 6.142], [10.143, 5.045, 6.032], [1.05, 8.33, 15.0], [5.351, 8.254, 5.986], [5.836, 5.683, 13.784], [1.166, 9.428, 11.551], [2.798, 0.661, 8.245], [0.199, 7.029, 11.742], [8.19, 10.251, 10.799], [3.812, 1.508, 12.307], [9.176, 7.733, 5.83], [5.084, 4.227, 6.772], [10.095, 8.07, 7.127], [2.203, 3.553, 6.364], [0.196, 9.522, 7.483], [6.27, 3.27, 6.204], [4.989, 9.603, 8.197], [7.548, 1.136, 13.518], [9.394, 0.018, 7.397], [8.84, 1.075, 10.09], [4.227, 2.899, 9.366], [2.123, 1.965, 6.059], [8.023, 3.897, 12.283], [9.143, 9.022, 10.976], [8.101, 3.52, 10.636], [6.756, 10.362, 6.481], [8.835, 9.25, 5.213], [2.77, 7.107, 10.908], [4.304, 8.823, 12.613], [10.26, 2.956, 8.854], [2.582, 0.539, 6.646], [6.294, 7.138, 6.703], [3.316, 9.644, 10.218], [7.734, 7.048, 6.023], [9.172, 4.988, 12.518], [2.774, 3.786, 14.482], [1.365, 2.945, 14.137], [1.275, 1.618, 14.995], [1.718, 5.419, 12.681], [1.757, 1.212, 10.493], [10.331, 5.324, 7.635], [4.896, 1.499, 9.399], [1.024, 5.179, 10.015], [8.75, 2.556, 9.463], [0.215, 4.047, 14.529], [3.7, 4.014, 5.956], [6.014, 8.686, 9.221], [10.111, 8.258, 14.122], [1.768, 7.226, 21.28], [5.265, 0.543, 22.808], [0.017, 0.856, 20.982], [5.264, 3.35, 22.746], [10.473, 4.564, 17.191], [8.768, 1.976, 21.275], [10.346, 6.04, 13.632], [3.505, 7.372, 17.25], [1.765, 0.543, 22.803], [3.452, 3.47, 18.622], [6.638, 10.329, 17.199], [5.269, 8.603, 22.754], [5.269, 7.227, 21.285], [4.319, 5.616, 13.259], [1.243, 6.712, 15.376], [3.518, 9.892, 22.38], [1.799, 7.465, 19.157], [0.019, 9.894, 22.378], [10.462, 1.546, 17.303], [3.517, 0.858, 20.988], [8.768, 5.791, 22.805], [5.263, 5.79, 22.808], [7.022, 8.635, 20.803], [1.85, 0.764, 16.755], [0.017, 6.11, 20.986], [8.52, 0.75, 16.816], [5.278, 7.423, 19.166], [1.766, 5.79, 22.801], [3.517, 6.11, 20.985], [1.764, 3.35, 22.741], [7.017, 6.111, 20.993], [3.928, 10.36, 17.094], [3.511, 3.38, 20.791], [0.015, 4.639, 22.37], [5.206, 9.952, 19.202], [0.017, 8.63, 20.8], [1.799, 4.665, 18.867], [0.169, 3.161, 18.634], [3.514, 4.64, 22.372], [5.266, 1.976, 21.279], [8.777, 2.586, 19.196], [8.32, 2.506, 13.093], [7.019, 9.893, 22.384], [5.271, 2.045, 18.856], [1.766, 1.975, 21.272], [6.916, 8.896, 18.782], [1.771, 8.601, 22.749], [8.766, 3.352, 22.744], [0.012, 3.381, 20.787], [1.724, 6.18, 17.479], [5.215, 6.087, 17.294], [0.042, 8.848, 18.711], [8.895, 10.034, 18.456], [7.016, 3.384, 20.793], [7.018, 0.861, 20.994], [8.769, 8.602, 22.757], [7.45, 5.214, 17.768], [6.612, 7.671, 17.119], [7.016, 4.641, 22.377], [6.962, 3.41, 18.554], [3.534, 8.842, 18.676], [8.59, 7.55, 19.102], [8.772, 0.544, 22.805], [8.522, 6.735, 17.005], [1.847, 2.115, 19.143], [3.386, 4.905, 16.876], [7.514, 2.387, 16.929], [3.077, 2.466, 16.851], [3.526, 8.634, 20.798], [8.339, 8.7, 15.949], [8.769, 7.229, 21.285], [5.174, 4.584, 18.66], [2.228, 8.628, 14.017], [6.739, 8.927, 16.075], [6.412, 7.159, 13.474], [5.78, 5.499, 15.445], [9.961, 4.554, 15.77], [6.053, 1.366, 14.001], [1.74, 9.962, 18.53], [3.016, 5.029, 13.494], [8.513, 0.341, 14.685], [0.881, 9.476, 16.151], [4.029, 0.21, 9.056], [3.723, 0.238, 14.506], [3.264, 9.57, 13.61], [6.659, 4.527, 12.904], [10.433, 8.553, 11.538], [10.439, 7.29, 17.464], [5.562, 9.061, 15.078], [3.222, 3.699, 15.94], [4.598, 1.155, 13.575], [5.242, 0.536, 18.065], [9.004, 9.231, 14.704], [5.504, 8.328, 13.699], [4.523, 10.073, 15.623]]}, "structure_after_r2SCAN": {"cell_angstrom": [10.5, 10.5, 28.0], "elements": "O O O O O Si O Si O O O O Si O Si O Si O Si O O O O Si O Si Si Si O Si O O O Si O Si Si O Si Si O O Si O O Si O Si O O O O O O O Si Si O O O O Si O O O O O O Si O O Si O Hf O O O O Hf Hf O O Hf O O Hf O O Hf O Hf O O O O O Hf O Hf O O O O O O O Hf O O O Hf Hf Hf O O Hf O Hf Hf O O O Hf Hf Hf O O O O O O Hf Hf Hf O O Hf O O O O O O Hf O O Be O O Be O O Be O O Be O Be O Be O O Be Be Be Be Be Be", "tags": "000101110101011001100000000101101110000000101101110011000101111110111101122221211211221121212222121122221221211221121212221111222112111211111212111111111111111111111111", "positions_angstrom": [[1.98, 3.914, 7.952], [7.871, 2.614, 8.07], [5.545, 5.747, 6.574], [5.154, 7.967, 10.319], [4.013, 0.08, 5.994], [2.419, 2.137, 11.421], [3.1, 3.328, 10.415], [1.405, 6.223, 11.15], [9.98, 6.447, 5.192], [8.842, 5.682, 15.013], [4.756, 4.007, 8.341], [7.166, 0.364, 11.988], [0.583, 4.335, 8.681], [7.153, 9.677, 9.697], [3.748, 8.31, 11.028], [0.914, 9.46, 8.931], [7.845, 2.907, 6.455], [1.219, 2.678, 12.365], [1.634, 10.099, 10.236], [8.814, 4.104, 5.934], [8.344, 1.584, 5.619], [6.611, 7.559, 8.251], [1.002, 4.284, 5.538], [5.262, 9.753, 6.61], [1.362, 9.98, 6.418], [8.335, 0.04, 6.142], [10.143, 5.045, 6.032], [0.81, 8.302, 14.911], [5.351, 8.254, 5.986], [5.646, 5.61, 13.536], [1.252, 9.44, 11.633], [2.798, 0.661, 8.245], [0.144, 7.104, 11.667], [8.148, 10.326, 10.82], [3.674, 1.55, 12.16], [9.176, 7.733, 5.83], [5.084, 4.227, 6.772], [10.095, 8.07, 7.127], [2.203, 3.553, 6.364], [0.196, 9.522, 7.483], [6.27, 3.27, 6.204], [4.989, 9.603, 8.197], [7.316, 1.208, 13.363], [9.394, 0.018, 7.397], [8.894, 1.053, 10.05], [4.202, 2.901, 9.357], [2.123, 1.965, 6.059], [7.918, 3.878, 12.134], [9.129, 9.267, 11.419], [8.001, 3.456, 10.534], [6.756, 10.362, 6.481], [8.835, 9.25, 5.213], [2.704, 7.105, 10.747], [4.074, 8.773, 12.539], [10.26, 2.956, 8.854], [2.582, 0.539, 6.646], [6.294, 7.138, 6.703], [3.274, 9.658, 10.159], [7.734, 7.048, 6.023], [9.076, 4.971, 12.284], [2.609, 3.649, 14.25], [1.165, 2.838, 13.976], [1.053, 1.519, 14.85], [1.596, 5.401, 12.556], [1.616, 1.195, 10.387], [10.331, 5.324, 7.635], [4.881, 1.505, 9.413], [0.956, 5.203, 9.983], [8.76, 2.527, 9.428], [0.055, 3.983, 14.353], [3.7, 4.014, 5.956], [6.034, 8.692, 9.206], [9.991, 8.331, 13.85], [1.474, 6.978, 20.956], [4.971, 0.295, 22.484], [-0.277, 0.609, 20.657], [4.97, 3.102, 22.422], [9.985, 4.398, 16.954], [8.474, 1.728, 20.951], [10.206, 5.988, 13.453], [3.225, 7.207, 16.949], [1.471, 0.296, 22.479], [3.181, 3.311, 18.331], [6.36, 10.193, 16.962], [4.975, 8.356, 22.43], [4.975, 6.98, 20.96], [4.16, 5.46, 12.952], [0.972, 6.657, 15.157], [3.224, 9.644, 22.055], [1.527, 7.262, 18.844], [-0.275, 9.646, 22.053], [10.141, 1.383, 17.05], [3.223, 0.61, 20.664], [8.474, 5.543, 22.481], [4.969, 5.542, 22.483], [6.728, 8.388, 20.478], [1.607, 0.699, 16.685], [-0.277, 5.862, 20.661], [8.242, 0.574, 16.556], [4.993, 7.202, 18.844], [1.472, 5.542, 22.477], [3.223, 5.863, 20.661], [1.47, 3.103, 22.416], [6.723, 5.863, 20.668], [3.638, 10.207, 16.872], [3.217, 3.132, 20.466], [-0.279, 4.392, 22.046], [4.946, 9.741, 18.946], [-0.277, 8.383, 20.475], [1.48, 4.453, 18.524], [-0.176, 2.99, 18.327], [3.219, 4.392, 22.047], [4.972, 1.728, 20.954], [8.461, 2.351, 18.889], [8.198, 2.542, 13.037], [6.725, 9.646, 22.059], [4.997, 1.831, 18.576], [1.472, 1.727, 20.948], [6.677, 8.732, 18.493], [1.477, 8.354, 22.425], [8.472, 3.104, 22.42], [-0.282, 3.134, 20.463], [1.469, 6.024, 17.201], [4.955, 5.928, 17.036], [-0.211, 8.681, 18.363], [8.601, 9.835, 18.214], [6.721, 3.137, 20.468], [6.724, 0.613, 20.67], [8.475, 8.355, 22.433], [7.128, 5.028, 17.478], [6.372, 7.522, 16.819], [6.722, 4.393, 22.052], [6.664, 3.203, 18.244], [3.278, 8.655, 18.39], [8.293, 7.33, 18.79], [8.478, 0.296, 22.481], [8.235, 6.526, 16.756], [1.563, 1.89, 18.719], [3.143, 4.752, 16.611], [7.239, 2.219, 16.615], [2.937, 2.301, 16.571], [3.232, 8.386, 20.474], [8.108, 8.634, 15.662], [8.475, 6.982, 20.961], [4.898, 4.388, 18.388], [2.113, 8.687, 14.16], [6.504, 8.8, 15.82], [6.175, 7.107, 13.26], [5.544, 5.382, 15.178], [9.624, 4.418, 15.492], [5.857, 1.49, 13.904], [1.504, 9.785, 18.366], [2.871, 4.886, 13.282], [8.271, 0.28, 14.421], [0.48, 9.345, 16.132], [4.015, 0.215, 9.049], [3.56, 0.265, 14.298], [3.021, 9.597, 13.456], [6.54, 4.516, 12.673], [10.424, 8.672, 11.899], [10.156, 7.066, 17.205], [5.311, 8.993, 14.881], [3.084, 3.538, 15.682], [4.431, 1.2, 13.441], [4.979, 0.34, 17.822], [8.767, 9.2, 14.422], [5.255, 8.259, 13.537], [4.262, 9.999, 15.409]]}, "run_times": ["melt and quench of 2 cells with the learned potential PET-MAD, 64 runs (168 atoms): 2,757 to 4,748 s each on 4 vCPUs (AMD EPYC, Intel Xeon).", "r²SCAN relaxation, 128 runs (168 atoms): 110 to 756 s each on 16 vCPUs (AMD EPYC, Intel Xeon).", "HSE06 single point, 4 runs (168 atoms): 396 to 638 s each on 16 vCPUs (AMD EPYC, Intel Xeon)."]}